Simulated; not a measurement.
{"material": "amorphous Ti₀.₉Ta₀.₁O₂.₀₅ on InAlAs₂", "family": "amorphous insulators on silicon, germanium and other cubic channels", "design": {"channel": "InAlAs2", "host": "Ti", "guest": "Ta", "share": 0.1, "nitrogen": 0}, "what": "one periodic stack of amorphous Ti₀.₉Ta₀.₁O₂.₀₅ and InAlAs₂(001), with two interfaces", "formula": "Al24In24Ta4Ti40As40O102", "method": "A stack is periodic, with two abrupt interfaces on InAlAs₂(001), and has no native oxide, interlayer, hydrogen or fixed charge. Both of the channel's faces end in Al and In. The insulator has just enough extra anions to take the electrons of the faces' cut bonds. The channel is an unstrained, ordered cell of eight atoms, and not a random alloy. The insulator was melted and quenched between the faces by the learned potential PET-MAD, with every mass set to 25 u, under restraints that keep the channel whole, its back bonds free of anions, the anions apart and the film unpolarised. Then r²SCAN relaxed it for up to about eight steps at one k-point, with the channel's inner planes held, and lined up the two sides by the potentials at their atoms. The insulator's edges are medians over 6 cells of the glass alone, which PET-MAD quenched and r²SCAN relaxed. They are from PBE0 with 1/ε∞ of exact exchange, in one snapshot of PET-MAD's zero-point and 300 K vibrations. The channel's edges are HSE06's at r²SCAN's lattice, with the valence edge raised as spin–orbit coupling raises r²SCAN's. The code is our DFT code, but for the channel's lattice and spin–orbit shift and the glass's ε∞, which are VASP's.", "check_against_measurements": {"summary": "This method failed its check, against internal photoemission from one group on 12 channels and photoemission from seven groups on silicon. Between channels, a change in the insulator's conduction edge over the channel's valence edge was 0.68 eV off (root mean square), where 0.5 was allowed and predicting no change gives 0.70. A change of insulator was 0.69 eV off for electrons, against 0.64, and 0.87 for holes, against 0.92. Without silica, both were about twice as far off as predicting no change. Against internal photoemission, the conduction edges of insulators other than silica lay 0.5 eV too low on silicon, on average, and 0.5 eV too high on germanium. Barriers for holes were 0.7 eV too high on average, and Al₂O₃'s and HfO₂'s on silicon 0.9 to 2.3 eV too high. Nine of the alloy channels weren't compared, SiGe among them. The channel's gap, which the barrier for electrons subtracts, is unchecked, as are the density, the permittivity and the bonds.", "properties": {}}, "caveats": ["The potential feels no long-range field, and it sets where the ions near the interface end up, and so the interface's dipole. Melting eight pairs again in r²SCAN moved their mean barriers by up to 0.7 eV, and the standard errors leave that out.", "A stack has a gap if r²SCAN gives it over 0.3 eV at its one k-point. The others are averaged in, and the mean is unsound if they are the majority.", "By our own rule, a cell is partly crystallised if its cations' strongest Bragg peak is over half a perfect crystal's. Glassy ones have 0.15 to 0.4 of it, and some lie between.", "The hybrid's gaps of these glasses can miss those of real films by about 2 eV either way. Silica's is 9.9 eV against a measured 8.9 (Afanas'ev and Stesmans, 2000)."], "this_stack": {"electron_barrier_ev": 0.001, "hole_barrier_ev": 3.292, "r2scan_gap_at_one_k_point_ev": 0.895}, "mean_of_all_stacks": {"electron_barrier_ev": 0.336, "hole_barrier_ev": 2.956, "percent_with_a_gap": 100.0}, "partly_crystallised": false, "strongest_bragg_peak_of_the_cations": 0.194, "mean_atom_of_the_channel_faces": {"bonds_to_insulator_anions": 2.375, "bonds_to_insulator_cations": 0.5, "bonds_along_the_face": 0.0, "share_with_under_four_bonds": 0.0}, "largest_force_left_ev_angstrom": 0.442, "quench_ps": 14.1, "structure_from_learned_potential": {"lattice_angstrom": [[11.771, 0.0, 0.0], [0.0, 11.771, 0.0], [0.0, 0.0, 30.316]], "sites_fractional": [["Al", 0.0315, 0.0232, 0.4934], ["In", 0.2677, 0.2812, 0.4771], ["Al", 0.9611, 0.501, 0.4874], ["In", 0.2351, 0.7439, 0.4803], ["Al", 0.4467, 0.9698, 0.4909], ["In", 0.7347, 0.2393, 0.4852], ["Al", 0.4991, 0.5127, 0.5034], ["In", 0.7127, 0.7306, 0.484], ["As", 0.0988, 0.3849, 0.4399], ["As", 0.3871, 0.1251, 0.4356], ["As", 0.1063, 0.8826, 0.4366], ["As", 0.3869, 0.6184, 0.44], ["As", 0.6048, 0.3736, 0.4382], ["As", 0.8892, 0.1202, 0.4437], ["As", 0.5931, 0.8755, 0.439], ["As", 0.8804, 0.6412, 0.4361], ["Al", 0.9968, 0.2487, 0.3904], ["In", 0.2497, 0.0005, 0.3883], ["Al", 0.999, 0.7549, 0.3878], ["In", 0.2485, 0.5006, 0.3898], ["Al", 0.5026, 0.2497, 0.3881], ["In", 0.7461, 0.9946, 0.3922], ["Al", 0.4929, 0.7459, 0.3887], ["In", 0.7481, 0.4955, 0.3914], ["As", 0.1142, 0.125, 0.3397], ["As", 0.3858, 0.375, 0.3397], ["As", 0.1142, 0.625, 0.3397], ["As", 0.3858, 0.875, 0.3397], ["As", 0.6142, 0.125, 0.3397], ["As", 0.8858, 0.375, 0.3397], ["As", 0.6142, 0.625, 0.3397], ["As", 0.8858, 0.875, 0.3397], ["Al", 0.0, 0.0, 0.2912], ["In", 0.25, 0.25, 0.2912], ["Al", 0.0, 0.5, 0.2912], ["In", 0.25, 0.75, 0.2912], ["Al", 0.5, 0.0, 0.2912], ["In", 0.75, 0.25, 0.2912], ["Al", 0.5, 0.5, 0.2912], ["In", 0.75, 0.75, 0.2912], ["As", 0.1142, 0.375, 0.2427], ["As", 0.3858, 0.125, 0.2427], ["As", 0.1142, 0.875, 0.2427], ["As", 0.3858, 0.625, 0.2427], ["As", 0.6142, 0.375, 0.2427], ["As", 0.8858, 0.125, 0.2427], ["As", 0.6142, 0.875, 0.2427], ["As", 0.8858, 0.625, 0.2427], ["Al", 0.0, 0.25, 0.1941], ["In", 0.25, 0.0, 0.1941], ["Al", 0.0, 0.75, 0.1941], ["In", 0.25, 0.5, 0.1941], ["Al", 0.5, 0.25, 0.1941], ["In", 0.75, 0.0, 0.1941], ["Al", 0.5, 0.75, 0.1941], ["In", 0.75, 0.5, 0.1941], ["As", 0.1142, 0.125, 0.1456], ["As", 0.3858, 0.375, 0.1456], ["As", 0.1142, 0.625, 0.1456], ["As", 0.3858, 0.875, 0.1456], ["As", 0.6142, 0.125, 0.1456], ["As", 0.8858, 0.375, 0.1456], ["As", 0.6142, 0.625, 0.1456], ["As", 0.8858, 0.875, 0.1456], ["Al", 0.0014, 0.0, 0.0966], ["In", 0.2494, 0.2474, 0.0936], ["Al", 0.0066, 0.4939, 0.0978], ["In", 0.2539, 0.7477, 0.0927], ["Al", 0.4999, 0.9984, 0.097], ["In", 0.744, 0.2571, 0.0947], ["Al", 0.4989, 0.5034, 0.0969], ["In", 0.7534, 0.7481, 0.097], ["As", 0.106, 0.371, 0.0458], ["As", 0.3905, 0.1173, 0.0465], ["As", 0.1088, 0.8744, 0.0445], ["As", 0.4, 0.6282, 0.0418], ["As", 0.5971, 0.3763, 0.0481], ["As", 0.8926, 0.1289, 0.048], ["As", 0.613, 0.8692, 0.0484], ["As", 0.8986, 0.6252, 0.0514], ["Al", 0.9567, 0.2779, 0.99], ["In", 0.2517, 0.9936, 0.9979], ["Al", 0.999, 0.7433, 0.9955], ["In", 0.2774, 0.4698, 0.004], ["Al", 0.4693, 0.239, 0.9841], ["In", 0.7519, 1.0, 0.0049], ["Al", 0.5441, 0.7339, 0.9901], ["In", 0.7425, 0.511, 0.0113], ["O", 0.8857, 0.2607, 0.8021], ["O", 0.3168, 0.6519, 0.9178], ["O", 0.1939, 0.7918, 0.8866], ["Ti", 0.7261, 0.456, 0.541], ["O", 0.2906, 0.5265, 0.7752], ["Ta", 0.4209, 0.3517, 0.5661], ["O", 0.0753, 0.0936, 0.7923], ["Ti", 0.3058, 0.0499, 0.6577], ["O", 0.1321, 0.4886, 0.7072], ["O", 0.7663, 0.298, 0.5543], ["Ti", 0.2183, 0.4124, 0.747], ["O", 0.6395, 0.5799, 0.5093], ["Ti", 0.7775, 0.6265, 0.7258], ["O", 0.6354, 0.1363, 0.5351], ["O", 0.5572, 0.222, 0.7506], ["O", 0.8299, 0.4376, 0.4965], ["O", 0.1653, 0.4804, 0.8622], ["Ti", 0.1377, 0.852, 0.6764], ["O", 0.3788, 0.3485, 0.9794], ["O", 0.72, 0.5455, 0.7775], ["O", 0.404, 0.6145, 0.6592], ["O", 0.0957, 0.6801, 0.9607], ["O", 0.7166, 0.6313, 0.8669], ["O", 0.3318, 0.3779, 0.7063], ["Ti", 0.6487, 0.6782, 0.8141], ["Ti", 0.3621, 0.7994, 0.9082], ["Ta", 0.1736, 0.355, 0.9009], ["Ti", 0.7844, 0.7247, 0.9315], ["Ti", 0.4406, 0.4543, 0.6799], ["Ti", 0.7122, 0.9013, 0.768], ["O", 0.3485, 0.8616, 0.5067], ["O", 0.6272, 0.8361, 0.8247], ["Ti", 0.5259, 0.0765, 0.5707], ["O", 0.7926, 0.5236, 0.587], ["O", 0.6905, 0.7461, 0.7555], ["O", 0.7994, 0.9029, 0.6341], ["O", 0.6827, 0.1949, 0.8866], ["Ti", 0.6592, 0.954, 0.6618], ["Ti", 0.0361, 0.5411, 0.8257], ["O", 0.0083, 0.9094, 0.7184], ["O", 0.3967, 0.8366, 0.8483], ["O", 0.6668, 0.9985, 0.9454], ["O", 0.7658, 0.9441, 0.7136], ["O", 0.5677, 0.9612, 0.7631], ["O", 0.5678, 0.4112, 0.5493], ["O", 0.9123, 0.3685, 0.6461], ["O", 0.4376, 0.134, 0.9403], ["O", 0.8732, 0.1847, 0.9505], ["O", 0.2241, 0.1358, 0.6206], ["O", 0.8481, 0.0646, 0.5742], ["Ti", 0.0154, 0.7953, 0.7618], ["Ti", 0.0627, 0.6279, 0.5832], ["O", 0.8854, 0.4837, 0.8296], ["Ta", 0.8624, 0.9439, 0.8507], ["Ti", 0.8497, 0.5098, 0.6419], ["Ti", 0.2405, 0.1195, 0.5592], ["O", 0.916, 0.1102, 0.6756], ["O", 0.0515, 0.2986, 0.942], ["O", 0.3174, 0.9376, 0.9352], ["O", 0.2382, 0.0341, 0.8558], ["Ta", 0.2198, 0.083, 0.7665], ["O", 0.1447, 0.7611, 0.628], ["Ti", 0.5827, 0.0967, 0.9173], ["Ti", 0.7621, 0.1899, 0.833], ["O", 0.1891, 0.1115, 0.949], ["Ti", 0.3437, 0.5993, 0.5984], ["O", 0.7323, 0.5831, 0.672], ["O", 0.5556, 0.843, 0.6671], ["O", 0.7437, 0.2231, 0.6477], ["O", 0.2976, 0.8809, 0.672], ["O", 0.9542, 0.7657, 0.584], ["Ti", 0.1629, 0.6284, 0.9115], ["Ti", 0.0222, 0.592, 0.708], ["O", 0.602, 0.0845, 0.6913], ["O", 0.6409, 0.0446, 0.611], ["O", 0.7691, 0.3084, 0.7264], ["O", 0.1494, 0.7373, 0.5439], ["O", 0.1972, 0.5576, 0.5954], ["O", 0.1332, 0.8627, 0.7927], ["Ti", 0.7465, 0.1651, 0.5871], ["O", 0.414, 0.999, 0.6147], ["Ti", 0.4924, 0.0937, 0.7386], ["Ti", 0.4167, 0.7714, 0.6728], ["O", 0.8761, 0.8594, 0.7964], ["O", 0.1925, 0.0299, 0.71], ["Ti", 0.4907, 0.9341, 0.8227], ["O", 0.1919, 0.478, 0.9425], ["Ti", 0.7952, 0.4026, 0.782], ["O", 0.3754, 0.0346, 0.7823], ["O", 0.5587, 0.3568, 0.6706], ["O", 0.3994, 0.3899, 0.5021], ["Ti", 0.3743, 0.8891, 0.5689], ["Ti", 0.0406, 0.2532, 0.7877], ["Ti", 0.4169, 0.6132, 0.7647], ["O", 0.5202, 0.9296, 0.5434], ["O", 0.3782, 0.0734, 0.5331], ["O", 0.0321, 0.6358, 0.7772], ["O", 0.5206, 0.033, 0.865], ["O", 0.4104, 0.5746, 0.5472], ["O", 0.6941, 0.3317, 0.8144], ["O", 0.877, 0.7986, 0.9688], ["O", 0.8829, 0.1065, 0.8665], ["O", 0.8929, 0.5047, 0.7235], ["Ti", 0.1559, 0.9029, 0.851], ["Ti", 0.642, 0.2478, 0.6946], ["O", 0.1182, 0.7311, 0.7139], ["Ti", 0.0956, 0.8564, 0.579], ["O", 0.7608, 0.8349, 0.5367], ["O", 0.8988, 0.7198, 0.7198], ["O", 0.4045, 0.7439, 0.7317], ["O", 0.3859, 0.4396, 0.6164], ["Ti", 0.295, 0.0979, 0.9097], ["O", 0.6863, 0.4337, 0.9214], ["O", 0.2223, 0.9498, 0.5733], ["O", 0.0894, 0.4046, 0.7886], ["O", 0.8346, 0.3688, 0.9845], ["O", 0.3814, 0.7623, 0.6021], ["O", 0.7902, 0.85, 0.8896], ["O", 0.004, 0.2662, 0.7289], ["O", 0.499, 0.5266, 0.7297], ["O", 0.4868, 0.7874, 0.9428], ["O", 0.293, 0.2586, 0.8906], ["O", 0.1349, 0.1148, 0.5152], ["Ti", 0.7406, 0.2952, 0.9403], ["O", 0.9952, 0.9364, 0.5381], ["O", 0.0146, 0.5467, 0.5379], ["O", 0.0093, 0.9267, 0.8698], ["O", 0.0371, 0.938, 0.6362], ["O", 0.8608, 0.5885, 0.9274], ["O", 0.9835, 0.5915, 0.644], ["O", 0.4755, 0.2212, 0.5916], ["Ti", 0.8919, 0.2616, 0.6877], ["Ti", 0.9536, 0.2255, 0.8985], ["Ti", 0.8575, 0.8919, 0.5722], ["O", 0.2748, 0.2742, 0.5502], ["O", 0.2209, 0.2403, 0.7647], ["O", 0.0714, 0.2671, 0.8595], ["O", 0.3853, 0.13, 0.6965], ["O", 0.6168, 0.2222, 0.966], ["O", 0.8504, 0.3344, 0.8888], ["Ti", 0.9134, 0.9628, 0.6744], ["O", 0.5074, 0.6316, 0.8138], ["Ti", 0.7942, 0.5014, 0.8858], ["O", 0.0369, 0.6428, 0.8684], ["O", 0.7487, 0.0394, 0.8106], ["O", 0.6745, 0.6719, 0.9718]]}, "structure_after_r2scan": {"lattice_angstrom": [[11.771, 0.0, 0.0], [0.0, 11.771, 0.0], [0.0, 0.0, 30.316]], "sites_fractional": [["Al", 0.0356, 0.02, 0.4916], ["In", 0.268, 0.2768, 0.4754], ["Al", 0.9643, 0.4955, 0.4837], ["In", 0.2386, 0.7424, 0.4778], ["Al", 0.4493, 0.9688, 0.4883], ["In", 0.7412, 0.2391, 0.4845], ["Al", 0.505, 0.506, 0.4996], ["In", 0.7158, 0.7299, 0.483], ["As", 0.1017, 0.3808, 0.4382], ["As", 0.3887, 0.1241, 0.4345], ["As", 0.1076, 0.8802, 0.4358], ["As", 0.3896, 0.6174, 0.4389], ["As", 0.6093, 0.3716, 0.4373], ["As", 0.8924, 0.1194, 0.443], ["As", 0.5957, 0.8737, 0.438], ["As", 0.8814, 0.6404, 0.4358], ["Al", 0.9971, 0.2476, 0.3892], ["In", 0.25, 0.0001, 0.3875], ["Al", 0.9991, 0.7539, 0.387], ["In", 0.2493, 0.5005, 0.389], ["Al", 0.503, 0.2498, 0.3873], ["In", 0.7474, 0.9958, 0.3917], ["Al", 0.4937, 0.7462, 0.3877], ["In", 0.7492, 0.4968, 0.3904], ["As", 0.1142, 0.125, 0.3397], ["As", 0.3858, 0.375, 0.3397], ["As", 0.1142, 0.625, 0.3397], ["As", 0.3858, 0.875, 0.3397], ["As", 0.6142, 0.125, 0.3397], ["As", 0.8858, 0.375, 0.3397], ["As", 0.6142, 0.625, 0.3397], ["As", 0.8858, 0.875, 0.3397], ["Al", 0.0, 0.0, 0.2912], ["In", 0.25, 0.25, 0.2912], ["Al", 0.0, 0.5, 0.2912], ["In", 0.25, 0.75, 0.2912], ["Al", 0.5, 0.0, 0.2912], ["In", 0.75, 0.25, 0.2912], ["Al", 0.5, 0.5, 0.2912], ["In", 0.75, 0.75, 0.2912], ["As", 0.1142, 0.375, 0.2427], ["As", 0.3858, 0.125, 0.2427], ["As", 0.1142, 0.875, 0.2427], ["As", 0.3858, 0.625, 0.2427], ["As", 0.6142, 0.375, 0.2427], ["As", 0.8858, 0.125, 0.2427], ["As", 0.6142, 0.875, 0.2427], ["As", 0.8858, 0.625, 0.2427], ["Al", 0.0, 0.25, 0.1941], ["In", 0.25, 0.0, 0.1941], ["Al", 0.0, 0.75, 0.1941], ["In", 0.25, 0.5, 0.1941], ["Al", 0.5, 0.25, 0.1941], ["In", 0.75, 0.0, 0.1941], ["Al", 0.5, 0.75, 0.1941], ["In", 0.75, 0.5, 0.1941], ["As", 0.1142, 0.125, 0.1456], ["As", 0.3858, 0.375, 0.1456], ["As", 0.1142, 0.625, 0.1456], ["As", 0.3858, 0.875, 0.1456], ["As", 0.6142, 0.125, 0.1456], ["As", 0.8858, 0.375, 0.1456], ["As", 0.6142, 0.625, 0.1456], ["As", 0.8858, 0.875, 0.1456], ["Al", 0.0002, 0.0027, 0.098], ["In", 0.2501, 0.2477, 0.0945], ["Al", 0.0074, 0.4931, 0.0972], ["In", 0.2556, 0.7449, 0.0949], ["Al", 0.4997, 0.001, 0.0976], ["In", 0.7463, 0.2546, 0.0945], ["Al", 0.5015, 0.501, 0.0967], ["In", 0.7515, 0.748, 0.0982], ["As", 0.1108, 0.3711, 0.0443], ["As", 0.3971, 0.1265, 0.0468], ["As", 0.1115, 0.8759, 0.049], ["As", 0.3991, 0.6267, 0.0432], ["As", 0.5993, 0.3727, 0.0466], ["As", 0.8984, 0.132, 0.0474], ["As", 0.6129, 0.8733, 0.0505], ["As", 0.895, 0.6241, 0.0521], ["Al", 0.9692, 0.2774, 0.9883], ["In", 0.2552, 0.9964, 0.0044], ["Al", 0.9893, 0.7582, 0.0023], ["In", 0.2828, 0.4688, 0.0019], ["Al", 0.4765, 0.2463, 0.9819], ["In", 0.7681, 0.9871, 0.0086], ["Al", 0.5402, 0.7366, 0.9953], ["In", 0.7439, 0.5095, 0.0094], ["O", 0.8953, 0.2472, 0.7999], ["O", 0.2995, 0.6719, 0.939], ["O", 0.1919, 0.7574, 0.8775], ["Ti", 0.7295, 0.4537, 0.538], ["O", 0.2981, 0.5293, 0.77], ["Ta", 0.4247, 0.3491, 0.5629], ["O", 0.1011, 0.097, 0.7863], ["Ti", 0.3113, 0.0436, 0.6541], ["O", 0.1389, 0.4922, 0.7015], ["O", 0.7697, 0.2957, 0.5545], ["Ti", 0.2244, 0.4177, 0.7412], ["O", 0.6438, 0.577, 0.5076], ["Ti", 0.7884, 0.6142, 0.7222], ["O", 0.6428, 0.1321, 0.5337], ["O", 0.5602, 0.2126, 0.7508], ["O", 0.8352, 0.4288, 0.4946], ["O", 0.1959, 0.4703, 0.8544], ["Ti", 0.1412, 0.8515, 0.6761], ["O", 0.3803, 0.3507, 0.9723], ["O", 0.73, 0.5315, 0.7714], ["O", 0.4119, 0.6116, 0.6564], ["O", 0.0731, 0.6987, 0.9615], ["O", 0.7463, 0.6121, 0.8568], ["O", 0.3383, 0.3798, 0.7004], ["Ti", 0.6643, 0.6614, 0.8095], ["Ti", 0.3653, 0.7983, 0.9162], ["Ta", 0.1859, 0.3578, 0.897], ["Ti", 0.7781, 0.7487, 0.9417], ["Ti", 0.4508, 0.4519, 0.6764], ["Ti", 0.722, 0.893, 0.7677], ["O", 0.3504, 0.8615, 0.5051], ["O", 0.6427, 0.8203, 0.8255], ["Ti", 0.5315, 0.0733, 0.5683], ["O", 0.7963, 0.525, 0.5832], ["O", 0.7043, 0.7381, 0.7538], ["O", 0.8037, 0.8983, 0.6336], ["O", 0.7015, 0.1891, 0.8866], ["Ti", 0.6631, 0.9499, 0.6598], ["Ti", 0.0512, 0.5225, 0.8253], ["O", 0.0083, 0.9009, 0.7166], ["O", 0.4051, 0.8317, 0.8541], ["O", 0.6758, 0.0027, 0.9496], ["O", 0.7652, 0.9428, 0.7132], ["O", 0.5719, 0.9553, 0.7678], ["O", 0.5729, 0.4063, 0.5461], ["O", 0.9071, 0.36, 0.6408], ["O", 0.4463, 0.1281, 0.9422], ["O", 0.8845, 0.1879, 0.9485], ["O", 0.2344, 0.1364, 0.6191], ["O", 0.8538, 0.0622, 0.5738], ["Ti", 0.0267, 0.788, 0.7628], ["Ti", 0.0699, 0.6265, 0.5774], ["O", 0.8984, 0.4691, 0.8226], ["Ta", 0.8714, 0.9362, 0.8512], ["Ti", 0.8521, 0.5039, 0.6379], ["Ti", 0.245, 0.118, 0.5571], ["O", 0.923, 0.1079, 0.6755], ["O", 0.0632, 0.2979, 0.9392], ["O", 0.3141, 0.9274, 0.9424], ["O", 0.2402, 0.016, 0.8654], ["Ta", 0.2348, 0.0921, 0.7517], ["O", 0.1468, 0.7594, 0.6281], ["Ti", 0.5955, 0.098, 0.9197], ["Ti", 0.7739, 0.1777, 0.8329], ["O", 0.1955, 0.1111, 0.9544], ["Ti", 0.3512, 0.5957, 0.5953], ["O", 0.736, 0.5786, 0.6683], ["O", 0.5638, 0.8362, 0.6641], ["O", 0.745, 0.2088, 0.6484], ["O", 0.3052, 0.8736, 0.6703], ["O", 0.9603, 0.7621, 0.5813], ["Ti", 0.1535, 0.6347, 0.9197], ["Ti", 0.029, 0.5955, 0.6962], ["O", 0.5932, 0.0752, 0.6903], ["O", 0.6445, 0.0406, 0.6095], ["O", 0.7725, 0.3014, 0.725], ["O", 0.1559, 0.7382, 0.5424], ["O", 0.204, 0.5578, 0.5927], ["O", 0.1431, 0.8645, 0.7897], ["Ti", 0.7511, 0.1618, 0.5863], ["O", 0.4224, 0.994, 0.6135], ["Ti", 0.4961, 0.083, 0.7408], ["Ti", 0.4236, 0.7668, 0.6702], ["O", 0.8806, 0.8554, 0.7954], ["O", 0.1849, 0.0194, 0.6992], ["Ti", 0.513, 0.9144, 0.8291], ["O", 0.191, 0.4834, 0.9403], ["Ti", 0.8008, 0.3864, 0.7823], ["O", 0.3672, 0.0385, 0.7806], ["O", 0.565, 0.3464, 0.6689], ["O", 0.4032, 0.3839, 0.4994], ["Ti", 0.3788, 0.8859, 0.5663], ["Ti", 0.0529, 0.2505, 0.7843], ["Ti", 0.4292, 0.6084, 0.7612], ["O", 0.5243, 0.9281, 0.5405], ["O", 0.3822, 0.0703, 0.5319], ["O", 0.0419, 0.6478, 0.7911], ["O", 0.5424, 0.0222, 0.8676], ["O", 0.4157, 0.5679, 0.5438], ["O", 0.7003, 0.3152, 0.8137], ["O", 0.8664, 0.8311, 0.9805], ["O", 0.8998, 0.0978, 0.8655], ["O", 0.9061, 0.5014, 0.7119], ["Ti", 0.168, 0.8882, 0.8491], ["Ti", 0.6437, 0.2376, 0.6944], ["O", 0.125, 0.7268, 0.7145], ["Ti", 0.1002, 0.8562, 0.5785], ["O", 0.7658, 0.8352, 0.5359], ["O", 0.9129, 0.7076, 0.72], ["O", 0.4171, 0.7404, 0.7295], ["O", 0.3956, 0.4379, 0.6136], ["Ti", 0.2986, 0.0953, 0.9144], ["O", 0.7237, 0.4516, 0.9215], ["O", 0.2283, 0.9487, 0.5744], ["O", 0.0969, 0.4056, 0.7837], ["O", 0.8476, 0.3696, 0.9839], ["O", 0.3863, 0.7582, 0.5993], ["O", 0.794, 0.8523, 0.8925], ["O", 0.0053, 0.2681, 0.7268], ["O", 0.5124, 0.5236, 0.7259], ["O", 0.4982, 0.7875, 0.9443], ["O", 0.2965, 0.2486, 0.8908], ["O", 0.1409, 0.1111, 0.5128], ["Ti", 0.7577, 0.3035, 0.9375], ["O", 0.002, 0.9359, 0.5376], ["O", 0.0218, 0.5427, 0.5333], ["O", 0.0187, 0.9077, 0.8672], ["O", 0.0369, 0.9339, 0.6341], ["O", 0.8582, 0.6279, 0.932], ["O", 0.9886, 0.5859, 0.6361], ["O", 0.4791, 0.218, 0.5882], ["Ti", 0.8944, 0.2591, 0.6855], ["Ti", 0.9665, 0.2246, 0.8967], ["Ti", 0.8636, 0.8896, 0.5713], ["O", 0.2765, 0.2726, 0.5484], ["O", 0.2242, 0.2508, 0.7551], ["O", 0.0804, 0.2728, 0.8561], ["O", 0.3726, 0.119, 0.7018], ["O", 0.6219, 0.2385, 0.9598], ["O", 0.8667, 0.3359, 0.8866], ["Ti", 0.9176, 0.96, 0.6735], ["O", 0.5199, 0.6219, 0.8105], ["Ti", 0.8408, 0.5167, 0.8862], ["O", 0.0158, 0.5621, 0.8832], ["O", 0.757, 0.0297, 0.8112], ["O", 0.6715, 0.6754, 0.9781]]}, "definitions": "The barrier for holes is the channel's valence edge less the insulator's, and that for electrons is the insulator's conduction edge less the channel's. By our own rule, the glass's valence edge passes over one filled level for every 20 anions, which in oxides usually puts it 0.2 to 0.7 eV under the highest, and with nitrogen can put it further. Its conduction edge passes over up to as many empty levels that are spread over fewer than ten atoms.", "run_times": ["r²SCAN and HSE06 on the channel's crystal in our DFT code (8 atoms): 322 s on 16 vCPUs (Intel Xeon).", "melt, quench and vibrations of the glass with PET-MAD, 6 runs (107 atoms): 2,342 to 2,543 s each on 4 vCPUs (AMD EPYC).", "r²SCAN relaxation of the glass in our DFT code, 6 runs (107 atoms): 296 to 766 s each on 16 vCPUs (AMD EPYC).", "levels of the glass in our DFT code, once with HSE06 and twice with dielectric-dependent PBE0, 6 runs (107 atoms): 340 to 568 s each on 16 vCPUs (AMD EPYC, Intel Xeon).", "melt and quench of the insulator on the channel with PET-MAD, 10 runs (234 atoms): 878 to 1,435 s each on 16 vCPUs (AMD EPYC, Intel Xeon).", "r²SCAN relaxation of the stack in our DFT code, 10 runs (234 atoms): 280 to 949 s each on 16 vCPUs (Intel Xeon)."]}